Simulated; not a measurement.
{"formula": "Sc7Ni3", "space_group": "P6_3mc", "property": "a calculation that gave no result", "of": {"calculation": "magnetocrystalline anisotropy", "settings": {"functional": "r2SCAN", "self-consistent": false}}, "method": {"name": "magnetocrystalline anisotropy, for the crystal as relaxed in r²SCAN", "program": "dft"}, "notes": ["The remaining notes are on the crystal's structure and ground state.", "r²SCAN can give a metal moments that are too large, or that the real one lacks, and can choose the wrong order."], "structure": {"cell": {"a": 8.977, "c": 5.715}, "sites": [["Sc", "2b", "1/3", "2/3", 0], ["Sc", "6c", 0.1268, 0.8732, 0.1901], ["Sc", "6c", 0.4608, 0.5392, 0.5064], ["Ni", "6c", 0.1902, 0.8098, 0.7655]], "relaxed_in": "r²SCAN", "starting_structure": "a calculated one from the Alexandria database"}, "ground_state": {"method": "r²SCAN", "program": "dft", "energy_above_hull_meV_per_atom": 44, "magnetic_order": "ferromagnetic"}, "notes_on_the_results": {"notes": ["The anisotropy is not settled, since the spins' response to spin–orbit coupling could not be solved."]}, "run_times": {"this_calculation": ["r²SCAN single point with force-theorem magnetic anisotropy, stopped by an error (20 atoms, 175 k-points, spin-polarised): 5.0 min on 16 vCPUs (Intel Xeon)."]}}